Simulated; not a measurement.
{"formula": "Ba2PrRuO6", "space_group": "C2/m", "property": "magnetic ordering temperature, exchange couplings and magnons", "method": {"name": "r²SCAN linear response, with a classical Monte Carlo", "program": "Our DFT code and UppASD 6.0.2", "known_error": "On insulators it came within a fifth of the measured ordering temperature for 10 of 16 in our first test, but within a quarter for only 3 of 11 in a second, where it gave 0.5 to 5 times the measured one."}, "notes": ["These values belong to the calculated collinear order, which may well not be the real one, and another order would have others.", "The spins are turned slightly, with all the electrons free to relax, and the energy is mapped on E = −Σ J e·e over pairs of unit vectors, so a positive J favours parallel spins.", "The response is on a k-mesh of 64 points, with 212 empty bands and a smearing of 0.05 eV.", "The model leaves out anisotropy, which can hold a collinear order against a small gain.", "The Curie–Weiss temperature is much rougher than an ordering temperature, and can have the wrong sign where couplings compete.", "A coupling's neighbours are the number of such pairs that an atom of its first site has, on average.", "With the same couplings, quantum spins S would have mean-field and Curie–Weiss temperatures (S + 1)/S times as large as these classical ones.", "An element's sites are numbered as they come in the structure.", "The remaining notes are on the crystal's structure and ground state.", "Pr is calculated as trivalent, with its 4f electrons held in the core, so their moment and levels are left out. Its PAW file is pslibrary's, regenerated with an added f projector that was set by agreement with VASP.", "Pr's filled 4f level can really lie above the anions' bands, and narrow the gap greatly.", "r²SCAN can choose the wrong magnetic order, or give one to a crystal that really has none."], "caution": "Some of these results are doubtful; see the notes after them.", "structure": {"cell": {"a": 10.431, "b": 6.018, "c": 6.075, "beta": 125.27}, "sites": [["Ba", "4i", 0.2482, 0, 0.7453], ["Pr", "2a", 0, 0, 0], ["Ru", "2d", 0, 0.5, 0.5], ["O", "4i", 0.2731, 0, 0.2229], ["O", "8j", 0.0266, 0.2706, 0.3007]], "relaxed_in": "r²SCAN", "starting_structure": "a calculated one from the Materials Project"}, "values": {"neel_temperature_without_4f_moments_K": null, "mean_field_temperature_without_4f_moments_K": null, "curie_weiss_temperature_without_4f_moments_K": -206, "model_keeps_the_order": false, "magnon_bandwidth_meV": null, "mean_spins_with_what_they_induce_μB": {"Ru": 2.91}, "chief_couplings": [{"pair": "Ru–Ru", "distance_Å": 6.02, "neighbours": 6, "spins": "67% opposed", "J_meV": -4.61}, {"pair": "Ru–Ru", "distance_Å": 6.05, "neighbours": 4, "spins": "half opposed", "J_meV": -4.51}, {"pair": "Ru–Ru", "distance_Å": 6.08, "neighbours": 2, "spins": "opposed", "J_meV": -3.53}]}, "ground_state": {"method": "r²SCAN", "program": "our DFT code", "energy_above_hull_meV_per_atom": 0, "magnetic_order_without_4f_moments": "antiferromagnetic"}, "notes_on_the_results": {"notes": ["In this calculation it is an insulator. The moments on O1 (0.10 μB) and O2 (0.10 μB) count as induced, and not as spins. The 4f spins of Pr are left out, since those electrons are held in the core. So these results are for the other spins alone. In the real crystal the 4f spins couple to those, which can change the order, its temperature and its magnons, most where the other spins' own couplings are weak.", "All of one atom's couplings add up to: Ru +11.6 meV. In such a sum each counts as positive where it favours this order. The model fades them out between 7 and 14 Å, and each sum is of the faded ones, though the chief couplings are given whole. Pairs that the crystal's symmetry relates have different couplings in this order, which no Heisenberg model on a rigid lattice would give. The couplings are therefore averaged, and then add up to: Ru +16.0 meV. In the model, parallel spins lie 35 meV per spin above this order, with the structure held.", "Cooled in UppASD, the model ends in another collinear order, 2.1 meV per spin below this order. That gain is 20.5% of the cooled state's energy. In that state the Ru–Ru pairs at 6.02 Å that are parallel in this order have a mean cosine of −1.00, and the Ru–Ru pairs at 6.02 Å that are opposed in this order have a mean cosine of 0.00. That is for the averaged couplings. With those that were calculated, a small turn lowers this order's energy markedly, so a canted state or another order may lie lower.", "In a classical Monte Carlo (UppASD) the cooled state orders at 39 K, against 78 K in mean field. Since that state isn't the collinear order that was calculated, neither of its temperatures is given as a value. Couplings from small turns may not hold so far from the calculated order, so they suggest only that turning some spins would lower it. In one direction its order has next to no stiffness, since its layers or chains are hardly coupled or since couplings cancel, and a lone layer or chain of such spins never quite orders. So the Monte Carlo's figure is only an estimate: the temperature at which the order spreads across the finite sample that was simulated, or across one of its layers. Whether and where the real crystal orders would depend on its anisotropy and on quantum fluctuations, which are left out.", "In our tests this response put near neighbours' couplings up to about 4 meV too far in favour of the order that it started from. With couplings as weak as these, that can decide whether the order is stable, and raise its temperature and its magnons' energies and speeds.", "The remaining notes are on the crystal's structure and ground state.", "Without a U, the gap in r²SCAN of a compound with moments on an open d shell can be several times too narrow.", "The ground state leaves out spin–orbit coupling, which is strong on Ru, and can change or remove the moments, and with them the order and any gap."]}, "run_times": {"this_property": ["Our DFT code, r²SCAN single point (20 atoms, 60 k-points, spin-polarised, light settings): 12 s on 16 vCPUs (AMD EPYC).", "Our DFT code, r²SCAN single point with exchange couplings (20 atoms, 64 k-points, spin-polarised): 3.4 min on 16 vCPUs (AMD EPYC).", "UppASD, classical Heisenberg Monte Carlo temperature scan with the model's ground state (2 spins and 78 couplings per cell, supercells of some thousands of spins): 48 s on 16 vCPUs (AMD EPYC).", "Together these used 71 vCPU-minutes."]}}